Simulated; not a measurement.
{"series": "Substitutional W at the 90° Shockley partial (double period) in diamond-cubic elements", "what_changes": "the host", "about": "These values are gathered from the members' own records, and the series may have further members that aren't given here. A pair of members is compared in the methods that have both. The methods disagree on it if two put it in opposite orders, each by more than any stated margin, and it's otherwise too close to tell if one is within that margin. Signs are counted likewise. A percentage is null where the mean size is within the margin. Agreement between methods doesn't show that they're right.", "quantities": [{"quantity": "the binding energy at the best place found, with the Fermi level at mid-gap unless a note says otherwise, in eV (positive for attraction)", "methods_and_checks": ["Plane-wave PAW DFT, on periodic arrays of dislocations 1 to 4 nm apart. r²SCAN relaxed the structures, and the other methods are single points. This kind of calculation missed its small check against measurements. In Si, r²SCAN binds neutral O 44% and neutral B 90% more strongly than measured, and neutral Au 53% more weakly, though measurements average over sites. A weaker check of sites, mostly against images of nitride alloys, passed with 9 of 10: in eight cases in GaN, AlN and diamond (four from one experiment) r²SCAN puts the solute on the observed side of the core, as its size alone would, and in GaN it picks the dislocation that gathers more Al, but not the one that gathers more Mg. Binding energies in other hosts, and the charge levels, are unchecked."], "members": [{"member": "diamond", "r²SCAN": 5.81, "HSE06": 5.7, "dielectric-dependent r²SCAN hybrid": 5.69}, {"member": "Si", "note": "Its charge is −1 at the core and 0 in the perfect crystal.", "r²SCAN": 0.85, "HSE06": 0.88, "dielectric-dependent r²SCAN hybrid": 0.8}, {"member": "Ge", "note": "Its charge is −1 at the core and 0 in the perfect crystal. Its record lists doubts.", "r²SCAN": 0.92, "HSE06": 1.01, "dielectric-dependent r²SCAN hybrid": 0.88}], "agreement": {"margin": 0.03, "all methods": {"on_each_member's_sign": {"agree": 3, "disagree": 0}, "on_each_pair's_order": {"agree": 3, "disagree": 0}}, "HSE06 against r²SCAN": {"on_each_member's_sign": {"agree": 3, "disagree": 0}, "on_each_pair's_order": {"agree": 3, "disagree": 0}, "mean_difference": 0.00333, "mean_absolute_difference_as_percent_of_the_mean_size": 3.0, "mean_absolute_difference_in_changes_between_members_as_percent_of_their_mean_size": 4.0}, "dielectric-dependent r²SCAN hybrid against r²SCAN": {"on_each_member's_sign": {"agree": 3, "disagree": 0}, "on_each_pair's_order": {"agree": 3, "disagree": 0}, "mean_difference": -0.07, "mean_absolute_difference_as_percent_of_the_mean_size": 2.8, "mean_absolute_difference_in_changes_between_members_as_percent_of_their_mean_size": 1.6}}}]}